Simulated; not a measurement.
{"formula": "Y2Si2O7", "space_group": "P2_1/m", "property": "point defect", "of": {"defect": "Y vacancy"}, "method": {"name": "r²SCAN supercell at one k-point, searched from several starting structures in PBEsol, corrected for its size, and set against HSE06's band edges", "program": "VASP 6.6.1, with our DFT code for the band edges and the permittivity, and pydefect 0.10.1 for the correction", "known_error": "This sort of defect wasn't checked systematically, but donors' levels deeper than 0.1 eV were 0.4 eV from measured ones on average, and anion vacancies' 0.6 eV; formation energies were 0.5 eV off for Schottky and Frenkel pairs, nearly all in halides, and a like calculation of neutral oxygen vacancies was 0.8 eV off."}, "notes": ["Charges from +3 to −3 were calculated, in a supercell of 66 atoms whose images lie 9.5 Å apart. There, at one mean-value k-point, away from Γ, VASP relaxed 77 defect structures with PBEsol, and then, with r²SCAN, the best at each charge that the defect held. A relaxation stops, often at its first step in the second functional, once it is predicted to gain under 4 meV more in the first or 8 meV in the second, and that gain is counted. One that runs out of steps may have up to 50 meV left. The size correction (after Kumagai and Oba) uses a static permittivity of 8.8 to 10.1 by axis.", "Only the nearest neighbours are listed, so longer bonds may be left out.", "The remaining notes are on the crystal's structure and ground state.", "A real form can lie above another if it is made at high pressure or temperature. DFT can also misrank two forms, as r²SCAN puts rutile above anatase, and hcp Co above bcc.", "The gap in r²SCAN is typically 20 to 30% too narrow, by our tests."], "caution": "Some of these results are doubtful; see the notes after them.", "values": {"stable_charges": null, "transition_levels": null, "formation_energy_with_fermi_level_at_valence_band_top_eV": null, "formation_energy_with_fermi_level_in_mid_gap_eV": null}, "structure": {"cell": {"a": 5.039, "b": 8.074, "c": 7.342, "beta": 108.82}, "sites": [["Y", "4f", 0.2296, 0.0079, 0.2521], ["Si", "2e", 0.1532, 0.25, 0.5732], ["Si", "2e", 0.7131, 0.25, 0.1326], ["O", "2e", 0.4279, 0.25, 0.1856], ["O", "2e", 0.9288, 0.25, 0.6872], ["O", "2e", 0.9897, 0.25, 0.3354], ["O", "4f", 0.2173, 0.5847, 0.9663], ["O", "4f", 0.3305, 0.0805, 0.5934]], "relaxed_in": "r²SCAN", "starting_structure": "a calculated one from the Materials Project"}, "ground_state": {"method": "r²SCAN", "program": "our DFT code", "energy_above_hull_meV_per_atom": 6, "magnetic_order": "none"}, "notes_on_the_results": {"notes": ["The band edges are HSE06's, by our DFT code, 7.1 eV apart. Aligned by the mean electrostatic potential, HSE06's valence-band top lies 0.82 eV below r²SCAN's, and its conduction-band bottom 0.27 eV above r²SCAN's, whose gap is 5.98 eV with the supercell's settings. Unless it is said below, a deep level stays put while those edges move, so its depth changes by that edge's shift.", "The defect's levels aren't settled, since at a charge of +1 the whole cell rearranged. Started from the same rearrangement, the perfect supercell gains nothing that matters in PBEsol, so the rearrangement is the defect's own, and reaches too far for this cell.", "The study goes on without counting those runs of the defect, so none of the numbers below is settled. As the Fermi level rises through the gap, the defect's charge goes from +2 to +1, then 0, then −2, then −3. (+2/+1) lies 0.88 eV above the valence-band top and 6.19 eV below the conduction-band bottom. (+1/0) lies 1.40 eV above the valence-band top and 5.67 eV below the conduction-band bottom. (0/−2) lies 1.89 eV above the valence-band top and 5.18 eV below the conduction-band bottom. It takes more than one electron at once (negative U), and there the charge −1 lies 0.68 eV higher. (−2/−3) lies 2.27 eV above the valence-band top and 4.80 eV below the conduction-band bottom.", "At a charge of −3, its 7 nearest O (at first 2.21 to 2.48 Å away) move by up to 0.4 Å outwards. At a charge of −2, with one unpaired electron and 69% of the atoms' spin on one O, its 7 nearest O (at first 2.21 to 2.48 Å away) move by up to 0.4 Å outwards. At a charge of 0, with one unpaired electron and 73% of the atoms' spin on one O, one O atom nearby moves 1.9 Å, and then has 1 O at 1.37 Å, while one other O atom moves 1.3 Å away from the site. At a charge of +1, one O atom nearby moves 2.2 Å, into the empty site, and then has 2 O at 1.42 to 1.58 Å, while one other O atom moves 1.4 Å away from the site. At a charge of +2, with one unpaired electron and 66% of the atoms' spin on one O, one O atom nearby moves 2.3 Å, into the empty site, and then has 2 O at 1.41 to 1.57 Å, while one other O atom moves 1.4 Å away from the site.", "Formation energy, not settled: 2.66 eV with the Fermi level in mid-gap (4.94 eV at the valence-band top and −7.95 eV at the conduction-band bottom), under the conditions of growth that favour the defect most, with a chemical potential, counted from the element at 0 K, of −8.53 eV for Y, in equilibrium with O₂ gas at 1000 K and 1 bar and solid SiO₂ from the Materials Project. Under the conditions that favour it least, it costs 5.47 eV more. Where the energy is below zero, the defect would form until it had moved the Fermi level.", "At a charge of −2 the defect can capture an electron from the conduction-band bottom, which frees 4.80 eV. Its luminescence isn't settled, since its levels aren't, so these numbers are only for information. The atoms then move, by 2.5 amu^½ Å in mass-weighted distance, and give 1.28 eV to phonons, so the emission peaks at 3.52 eV. Of that relaxation, 0.43 eV is the correction for the cell's size, mostly for the ions' polarisation beyond it. The motion and its forces are only those within the cell. By the forces that set off that motion, the phonons' mean energy is 80 meV, and so the Huang–Rhys factor is 16. That makes the band 0.76 eV wide at half its height in the cold, and 0.79 eV at 300 K. The two states' parabolas cross 2.4 eV up, which is the classical barrier to capture without light. Any error in HSE06's gap passes into these energies.", "At a charge of +3 and +1 at least one starting structure didn't settle, or rearranged the whole cell, and is left out. At a charge of −1 or above, the vacancy's holes can bond the anions around it in many ways. So further starting structures brought those anions together, or moved one towards the empty site. The most promising new structures, if any, were also relaxed in r²SCAN, and count where it finds them clearly lower. A still lower one isn't ruled out.", "These further numbers aren't settled. Another state at a charge of +1 isn't counted, since the whole cell rearranged. If it is counted, then by r²SCAN's own states, at +3, +2, +1, 0, −1, −2 and −3, (+1/−2) lies 2.11 eV above the valence-band top.", "The remaining notes are on the crystal's structure and ground state.", "The crystal lies 6 meV per atom above another structure of this formula, a measured one (COD 2013549) in space group C2/m."]}, "run_times": {"this_property": ["Our DFT code, r²SCAN single point (22 atoms, 36 k-points): 6 s on 4 vCPUs (AMD EPYC 9R45).", "Our DFT code, HSE06 single point with band energies (22 atoms, 24 k-points, bands at 1 k-point): 43 s on 16 vCPUs (AMD EPYC).", "Our DFT code, r²SCAN single point with band energies (22 atoms, 72 k-points, bands at 4 k-points): 31 s on 4 vCPUs (Intel Xeon Platinum 8259CL).", "Our DFT code, r²SCAN DFPT Γ-point phonons, permittivity and Born charges with their ground state (22 atoms, 36 k-points, further k-points of its own for the field's response): 3.3 min on 4 vCPUs (Intel Xeon Platinum 8259CL).", "pydefect, finite-size charge corrections, 85 runs: 2 to 4 s each on 4 vCPUs (AMD EPYC), summing to 3.9 min.", "Its runs, timed or not, include those on the perfect crystal, and any on an element, but not those behind its hull of competing phases."]}}